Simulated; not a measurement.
{"formula": "Cd(NH3)2Br2", "space_group": "C2/m", "property": "spin–orbit splittings at the band edges", "method": {"name": "r²SCAN with spin–orbit coupling", "program": "dft", "known_error": "In our tests on 11 semiconductors with no atom heavier than tellurium, r²SCAN's split-off energies were typically 5% under the measured ones (in Carrier and Wei, arXiv:cond-mat/0403409), while its gaps are usually too narrow, and its spin splittings have had only one test against measurement (Sakano et al., arXiv:1205.3005)."}, "notes": ["The bands, and so the gap, were made self-consistent with spin–orbit coupling, with no atom moved.", "The crystal has an inversion, which with time reversal keeps every level twofold, so no band's spins are split.", "The remaining notes are on the crystal's structure and ground state.", "The gap in r²SCAN+rVV10 is typically 20 to 30% too narrow, by our tests."], "values": {"r²SCAN_gap_without_the_coupling_eV": 3.85, "r²SCAN_gap_with_the_coupling_eV": 3.78, "valence_top_at": "Γ", "conduction_bottom_at": "Γ", "valence_split_off_energy_eV": 0.14, "valence_spin_splitting_meV": 0, "valence_spin_splitting_coefficient_α_eV_Å": 0, "conduction_spin_splitting_meV": 0, "conduction_spin_splitting_coefficient_α_eV_Å": 0}, "structure": {"cell": {"a": 8.46, "b": 8.387, "c": 4.115, "beta": 90.21}, "sites": [["Cd", "2a", 0, 0, 0], ["N", "4i", 0.2668, 0, 0.0085], ["H", "4i", 0.3157, 0, 0.7832], ["H", "8j", 0.1894, 0.4026, 0.8729], ["Br", "4h", 0, 0.2359, 0.5]], "relaxed_in": "r²SCAN+rVV10", "starting_structure": "a guess, made by putting other elements into another crystal's structure, and relaxing or resizing it with learned potentials"}, "ground_state": {"method": "r²SCAN+rVV10", "program": "dft", "energy_above_hull_meV_per_atom": 0, "magnetic_order": "none"}, "notes_on_the_results": {"notes": ["Without the coupling, the valence edge at Γ has three levels within 118 meV. With it, the second pair of levels there lies 135 meV lower than the first, and the third 211 meV lower. That fits one threefold level which the crystal field has split, with a split-off energy of 143 meV, though the levels' orbitals weren't examined. The coupling has the reverse of its sign in p orbitals, so papers often give this energy a minus sign.", "Without the coupling, the conduction edge isn't a threefold level that lies clear of the other bands, so it gets no split-off energy."]}, "run_times": {"this_property": ["r²SCAN single point, 2 runs (11 atoms): 7 s (64 k-points) and 8 s (250 k-points) on 4 vCPUs (AMD EPYC).", "r²SCAN single point with band energies (11 atoms, 64 k-points, bands at 136 k-points): 5 s on 16 vCPUs (AMD EPYC).", "r²SCAN single point with band energies (11 atoms, 64 k-points, bands at 25 k-points): 6 s on 4 vCPUs (AMD EPYC).", "r²SCAN+SOC single point with band energies (11 atoms, 64 k-points, with a search for the band edges over many further k-points): 6 s on 16 vCPUs (AMD EPYC).", "Together these used 4.3 vCPU-minutes."]}}